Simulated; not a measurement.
{"formula": "CuC2P2O6NH7", "space_group": "P2_1/c", "property": "a calculation that gave no result", "of": {"calculation": "magnetocrystalline anisotropy", "settings": {"functional": "r2SCAN", "self-consistent": false}}, "method": {"name": "magnetocrystalline anisotropy, for the crystal as relaxed in r²SCAN+rVV10", "program": "dft"}, "notes": ["The remaining notes are on the crystal's structure and ground state.", "r²SCAN binds monovalent Cu in oxides too weakly against divalent Cu and the metal, by about 0.1 eV for each Cu atom in our test against measurement. So it makes Cu₂O unstable against CuO and Cu, though the real one is stable.", "Without a U, the gap in r²SCAN+rVV10 of a compound with moments on an open d shell can be several times too narrow.", "r²SCAN+rVV10 can choose the wrong magnetic order, or give one to a crystal that really has none."], "caution": "The crystal's structure or ground state is in some doubt; see the notes after the results.", "structure": {"cell": {"a": 8.714, "b": 7.346, "c": 13.177, "beta": 123.93}, "sites": [["N", "4e", 0.2405, 0.1785, 0.4757], ["H", "4e", -0.0013, 0.7836, 0.3289], ["H", "4e", 0.0471, 0.7539, 0.6267], ["H", "4e", 0.0977, 0.1316, 0.0119], ["H", "4e", 0.1715, 0.5498, 0.043], ["H", "4e", 0.2077, 0.0942, 0.4043], ["H", "4e", 0.2493, 0.1466, 0.6374], ["H", "4e", 0.4585, 0.6095, 0.6715], ["Cu", "4e", 0.4745, 0.1956, 0.0252], ["C", "4e", 0.0879, 0.189, 0.9323], ["C", "4e", 0.2698, 0.0633, 0.5774], ["P", "4e", 0.116, 0.4982, 0.3546], ["P", "4e", 0.4914, 0.0198, 0.3325], ["O", "4e", 0.0221, 0.6602, 0.3748], ["O", "4e", 0.035, 0.0383, 0.7215], ["O", "4e", 0.328, 0.5222, 0.4309], ["O", "4e", 0.3829, 0.6133, 0.8586], ["O", "4e", 0.4287, 0.0107, 0.1949], ["O", "4e", 0.4759, 0.2157, 0.3598]], "relaxed_in": "r²SCAN+rVV10", "starting_structure": "a measured one from the Crystallography Open Database"}, "ground_state": {"method": "r²SCAN+rVV10", "program": "dft", "energy_above_hull_meV_per_atom": 134, "magnetic_order": "antiferromagnetic", "kind_of_order_is_decided_in_this_method": false}, "notes_on_the_results": {"notes": ["The anisotropy is not settled, since second variation couldn't be solved, and self-consistent runs alone aren't made for an order of so low a symmetry. The finest k-mesh has 18 points, with a smearing of 0.05 eV.", "The remaining notes are on the crystal's structure and ground state.", "The magnetic order is undecided, since the lowest states are too close to rank with confidence.", "The gap depends on the order: in r²SCAN+rVV10 and on the same k-points, another state, with a net moment of 0.5 μB per formula unit, has a gap that is 0.08 eV narrower."]}, "run_times": {"this_calculation": ["r²SCAN single point with force-theorem magnetic anisotropy, stopped by an error (76 atoms, 18 k-points, spin-polarised): 4.4 min on 16 vCPUs (AMD EPYC).", "r²SCAN single point (76 atoms, 18 k-points, spin-polarised): 88 s on 16 vCPUs (AMD EPYC).", "pymatgen, Ewald sums of magnetic dipoles: 1 s on 4 vCPUs (Intel Xeon).", "Together these used 94 vCPU-minutes."]}}